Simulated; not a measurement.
{"formula": "Ag2InSnSe4", "space_group": "Pmn2_1", "property": "relaxed structure and formation energy", "method": {"name": "r²SCAN+rVV10", "program": "dft"}, "notes": ["A learned potential took the relaxation's first steps, and DFT finished it. No distortion of lower symmetry was looked for, except any that an order of spins or orbitals brings, so the crystal may be unstable against one.", "The values with spin–orbit coupling rest on a further run, with no atom moved. All the others leave it out.", "The hull is built from a list of measured and predicted phases of these elements, in the same method. Most of those were relaxed by a learned potential and then loosely by DFT, which in a few left the potential's cell as it was.", "In our tests the cohesive energies of 22 transition metals missed by 0.4 eV per atom on average, and a compound carries its elements' errors in proportion.", "The states at the Fermi level are averaged over about 0.1 eV.", "A label such as Se1 counts that element's sites, in the structure's order.", "The formation energy is relative to fcc Ag, fcc In, grey Sn and trigonal Se.", "Our list of phases has no other structure of this formula, so none was compared."], "values": {"formation_energy_eV_per_atom": -0.338, "energy_above_hull_meV_per_atom": 89, "cohesive_energy_eV_per_atom": 3.25, "band_gap_eV": 0.0, "states_at_fermi_level_per_eV_per_atom": 0.2, "unenhanced_sommerfeld_coefficient_mJ_per_K2_per_mol_of_atoms": 0.47, "density_g_per_cm3": 5.65, "volume_Å3_per_atom": 28.1, "magnetic_order": "none", "formation_energy_with_spin_orbit_eV_per_atom": -0.335, "band_gap_with_spin_orbit_eV": 0.0, "states_at_fermi_level_with_spin_orbit_per_eV_per_atom": 0.2, "dimensions_of_bonding": 3, "is_polar": true, "nearest_neighbours_Å": {"In–Se": 2.59, "Ag–Se": 2.64, "Sn–Se": 2.64}, "neighbours": {"Ag": "4 Se (3 at 2.64 and 1 at 2.69 Å) [AgSe₄ tetrahedron, angles 102 to 120°]", "In": "4 Se (2 at 2.59, 1 at 2.60 and 1 at 2.63 Å) [InSe₄ tetrahedron]", "Sn": "4 Se (1 at 2.64, 1 at 2.66 and 2 at 2.70 Å) [SnSe₄ tetrahedron, angles 104 to 126°]", "Se1": "1 In at 2.60 Å, 2 Ag at 2.64 Å and 1 Sn at 2.66 Å", "Se2": "1 In at 2.63 Å, 2 Ag at 2.64 Å and 1 Sn at 2.64 Å", "Se3": "1 In at 2.59 Å, 2 Ag at 2.64 and 2.69 Å and 1 Sn at 2.70 Å"}, "lowest_mixture_of_other_formulas": [{"formula": "AgInSe2", "space_group": "I-42d", "share_of_atoms": 0.5, "formation_energy_eV_per_atom": -0.499, "structure_is_from": "the Materials Project"}, {"formula": "AgSnSe2", "space_group": "R-3m", "share_of_atoms": 0.5, "formation_energy_eV_per_atom": -0.357, "structure_is_from": "the Materials Project"}], "energy_above_that_mixture_meV_per_atom": 89}, "structure": {"cell": {"a": 9.107, "b": 7.207, "c": 6.85}, "sites": [["Ag", "4b", 0.2514, 0.1882, 0], ["In", "2a", 0, 0.6612, 0.0039], ["Sn", "2a", 0, 0.3101, 0.5178], ["Se", "2a", 0, 0.3208, 0.1295], ["Se", "2a", 0, 0.663, 0.6203], ["Se", "4b", 0.236, 0.8326, 0.1157]], "relaxed_in": "r²SCAN+rVV10", "before_relaxation": {"source": "a calculated one from the Alexandria database", "space_group": "Pmn2_1", "cell": {"a": 8.993, "b": 7.494, "c": 7.065}, "sites": [["Ag", "4b", 0.2493, 0.1821, 0], ["In", "2a", 0, 0.6653, 0.0069], ["Sn", "2a", 0, 0.3255, 0.5157], ["Se", "2a", 0, 0.3332, 0.1292], ["Se", "2a", 0, 0.6696, 0.6297], ["Se", "4b", 0.2384, 0.8389, 0.1229]]}}, "notes_on_the_results": {"notes": ["Through its 4 Se, Ag shares corners with 4 Ag (Ag–Se–Ag 110 to 121°), 4 In and 4 Sn. Through its 4 Se, In shares corners with 8 Ag and 4 Sn. Through its 4 Se, Sn shares corners with 8 Ag and 4 In.", "No lower state came from starting with parallel spins.", "Its electrons could fill whole bands, but these overlap the next by at least 1.30 eV."], "on_the_method": {"known_error": "On compounds with a large volume per atom in our tests, it missed measured formation enthalpies by 0.06 eV per atom and volumes by 1.7% on average. Its competing phases and elements may have used any of our builds. Put on one zero, their energies agreed within 0.13 meV per atom in nine of ten, but about one magnetic run in fifty ended in another state."}}, "run_times": {"relaxation_and_ground_state": ["The learned potential PET-MAD, first guess at the structure, which DFT may not use (16 atoms): 14 s on 4 vCPUs (AMD EPYC).", "r²SCAN+rVV10 single point, 2 runs (16 atoms): 28 s (72 k-points, light settings) and 71 s (24 k-points, spin-polarised) on 4 vCPUs (AMD EPYC).", "r²SCAN+rVV10 single point, 3 runs (16 atoms): from 19 s to 23 s (both of those: 72 k-points, spin-polarised, light settings) on 16 vCPUs (AMD EPYC), summing to 65 s.", "r²SCAN+rVV10 relaxation (16 atoms, 96 k-points, 7 steps): 38 s on 16 vCPUs (AMD EPYC).", "r²SCAN+rVV10 single point with band energies (16 atoms, 96 k-points, bands at 116 k-points): 42 s on 16 vCPUs (AMD EPYC).", "r²SCAN+rVV10 single point with density of states (16 atoms, 54 k-points, 432-point k-mesh for the density of states): 32 s on 16 vCPUs (AMD EPYC).", "r²SCAN+rVV10+SOC single point with density of states (16 atoms, 54 k-points, 432-point k-mesh for the density of states): 88 s on 16 vCPUs (AMD EPYC).", "Together these used 78 vCPU-minutes."]}}